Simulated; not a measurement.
{"material": "amorphous Ge₄₇Sb₁₅Se₃₈", "family": "selector and phase-change alloys", "design": {"base": "Ge", "second": "Se", "second_percent": 38, "third": "Sb", "third_percent": 15, "fourth": null, "fourth_percent": 0}, "nominal_atomic_percent": {"Ge": 47.0, "Sb": 15.0, "Se": 38.0}, "method": "One cell of this glass, which learned potentials quenched from the melt and DFT then relaxed. One cell's values scatter about the glass's. The melts were cooled under a load, which was chosen to bring six trial glasses near their measured densities. So fast a quench leaves more disorder than a real glass has, and the composition may really crystallise or unmix. VASP then calculated the cells in r²SCAN+rVV10 at one k-point, without spin. A cell counts as relaxed if no force is over 0.15 eV/Å. A learned potential proposes how the ions follow a strain or a field, and directions in which it slides are pinned. That can leave one cell's modulus a fifth too high. The moduli are Voigt's averages, an upper bound. Neighbours are counted within 0.4 Å of the sum of their covalent radii but not across four-membered rings, and their means are over the atoms. The mean bond length averages each kind of bond's median. The formation energy is from the elements' crystals and molecules, whose runs had their own cutoff and k-meshes, with no correction. The electrons' responses are plain r²SCAN's. The spectrum is of independent electrons on a finer mesh, with the empty bands raised by HSE06's shift. Tauc's line is fitted where α is 100,000 to 400,000 per cm. The index is at 1550 nm, from that spectrum alone. The index leaves out the defects' absorption, below the Tauc gap or under 0.25 eV in r²SCAN. A nearly gapless cell's index can be a fifth from the others'.", "check_against_measurements": {"summary": "Against measurements on chalcogenide films and glasses, this method's mean error, and its root-mean-square error in a change, were: density 3% low and 4% (32 cases, and 1 with no value); Young's modulus 14% low and 20% (32 cases); index 7% high and 11% (18 cases); dielectric constant κ 4% high and 24% (8 cases, and 2 with no value); Tauc gap 22% low and 29% (27 cases). Over amorphous materials of all sorts, they were 1% high and 2% for 50 bond lengths, and 1% high and 13% for 53 coordination numbers. Between like materials the Tauc gap did no better than predicting no change. There were too few cases to judge dielectric constant κ. No formation energy or thermal conductivity was compared.", "properties": {"density": {"bar": "met", "least_change_taken_as_resolved": "10%"}, "Young's modulus": {"bar": "missed, with an error in a change of 20%, against a bar of 13% and 44% for predicting no change", "least_change_taken_as_resolved": "22%"}, "refractive index": {"bar": "missed, with an error in a change of 11%, against a bar of 3.5% and 22% for predicting no change", "least_change_taken_as_resolved": "13%"}, "mean bond length": {"bar": "missed, with an error in a change of 2.7% among films, against a bar of 2% and 22% for predicting no change", "least_change_taken_as_resolved": "4%"}, "mean coordination number": {"bar": "missed, with an error in a change of 13% (15% among films), against a bar of 10% and 69% for predicting no change", "least_change_taken_as_resolved": "17%"}}, "failed": {"Tauc gap, between like materials": "an error in a change of 29%, against a bar of 9% and 24% for predicting no change"}}, "atoms_in_the_cell": {"Ge": 46, "Sb": 14, "Se": 37}, "density_g_per_cm3": 5.081, "youngs_modulus_gpa": 33.582, "mean_coordination": 3.155, "mean_bond_length_angstrom": 2.55, "formation_energy_ev_per_atom": -0.051, "static_dielectric_constant": 27.556, "refractive_index": 4.245, "tauc_gap_ev": 0.558, "bulk_modulus_gpa": 28.113, "shear_modulus_gpa": 12.907, "electronic_dielectric_constant": 14.37, "hse06_gap_between_levels_at_gamma_ev": 0.833, "failures": [], "structure_from_the_learned_potential": {"cubic_cell_side_angstrom": 13.736, "positions_angstrom": {"Ge": [[4.882, 0.057, 8.944], [13.468, 7.661, 0.785], [1.647, 3.854, 12.786], [6.127, 11.838, 9.893], [11.133, 2.692, 3.064], [10.005, 0.493, 6.843], [4.207, 4.661, 4.263], [1.177, 0.177, 7.812], [0.338, 10.038, 2.33], [2.963, 5.737, 9.848], [5.922, 8.44, 9.02], [13.342, 3.171, 9.607], [10.148, 10.904, 1.69], [2.029, 3.393, 10.402], [6.103, 0.438, 1.776], [4.18, 1.3, 3.367], [8.536, 2.826, 10.036], [9.865, 4.485, 8.658], [9.851, 3.801, 4.78], [0.847, 13.06, 13.227], [9.723, 7.074, 1.531], [2.722, 11.074, 9.215], [2.403, 7.455, 11.6], [8.123, 11.903, 11.381], [9.087, 13.661, 12.786], [10.247, 6.127, 5.102], [10.753, 2.97, 6.9], [8.074, 9.572, 12.303], [9.49, 2.878, 1.112], [4.839, 11.025, 2.64], [2.555, 6.081, 7.407], [0.084, 5.849, 6.94], [10.259, 1.651, 11.395], [2.728, 1.748, 1.164], [8.457, 5.125, 0.934], [8.035, 1.068, 5.285], [9.097, 10.011, 8.757], [5.983, 1.972, 7.713], [0.634, 8.561, 10.13], [13.163, 3.467, 7.149], [9.877, 9.056, 0.118], [8.522, 11.432, 3.625], [6.437, 7.65, 2.934], [7.56, 1.574, 0.085], [13.509, 0.248, 4.615], [2.721, 8.26, 4.22]], "Sb": [[0.9, 12.743, 2.421], [4.12, 8.123, 6.493], [1.139, 2.428, 5.338], [6.386, 3.001, 11.772], [13.531, 4.004, 3.231], [4.478, 9.997, 10.933], [12.533, 7.163, 8.849], [12.875, 6.54, 4.561], [3.87, 1.426, 10.998], [13.142, 10.642, 11.355], [5.754, 6.102, 12.612], [10.75, 8.804, 7.098], [11.643, 5.115, 10.59], [8.816, 6.642, 7.283]], "Se": [[11.783, 5.951, 1.42], [8.206, 0.076, 3.027], [3.691, 9.024, 2.101], [1.458, 9.445, 8.036], [3.418, 12.556, 7.426], [3.519, 4.084, 6.583], [10.873, 12.81, 0.417], [11.112, 3.076, 13.089], [12.228, 1.066, 10.136], [1.377, 10.616, 13.009], [11.797, 10.211, 3.208], [1.095, 12.647, 10.065], [9.676, 11.399, 5.608], [0.902, 9.629, 4.704], [6.371, 10.557, 4.376], [3.288, 13.719, 13.217], [8.282, 8.263, 10.281], [10.096, 11.678, 10.067], [8.308, 5.539, 12.3], [5.409, 5.904, 9.841], [13.435, 12.506, 6.477], [2.292, 6.073, 3.39], [11.879, 8.511, 12.693], [5.977, 11.937, 0.799], [3.268, 12.656, 3.633], [6.263, 5.341, 1.773], [5.741, 6.515, 5.144], [7.079, 10.955, 7.854], [8.117, 0.885, 8.672], [6.156, 8.689, 13.379], [11.236, 0.43, 3.9], [3.667, 3.818, 0.304], [0.599, 6.042, 12.664], [0.454, 2.269, 0.384], [7.536, 3.33, 4.688], [5.852, 0.348, 5.822], [9.042, 7.761, 3.707]]}}, "structure_relaxed_by_dft": {"cubic_cell_side_angstrom": 13.757, "positions_angstrom": {"Ge": [[4.91, 0.212, 9.169], [13.52, 7.692, 0.77], [1.746, 3.861, 12.742], [6.063, 11.906, 9.998], [11.212, 2.6, 3.045], [10.079, 0.525, 7.005], [4.137, 4.631, 4.251], [1.128, 0.307, 7.997], [0.56, 10.209, 2.291], [2.835, 5.881, 9.827], [5.637, 8.439, 9.212], [13.351, 3.341, 9.665], [10.209, 10.913, 1.56], [2.07, 3.481, 10.272], [6.238, 0.414, 1.874], [4.427, 1.186, 3.661], [8.485, 2.918, 10.032], [9.859, 4.563, 8.668], [9.901, 3.721, 4.764], [0.876, 13.048, 13.154], [9.8, 7.046, 1.487], [2.658, 11.196, 9.441], [2.354, 7.584, 11.626], [8.104, 11.868, 11.402], [9.086, 13.674, 12.722], [10.304, 6.063, 5.032], [10.783, 3.013, 6.955], [8.04, 9.517, 12.272], [9.582, 2.843, 1.056], [4.914, 10.993, 2.574], [2.552, 6.266, 7.374], [0.074, 5.987, 6.884], [10.229, 1.685, 11.319], [2.564, 1.638, 1.359], [8.558, 5.091, 0.858], [8.14, 0.974, 5.316], [8.925, 10.056, 8.643], [5.954, 1.973, 7.638], [0.57, 8.612, 10.121], [13.185, 3.6, 7.215], [9.872, 9.023, 0.041], [8.626, 11.397, 3.535], [6.472, 7.511, 2.854], [7.605, 1.538, 0.094], [13.594, 0.223, 4.797], [2.737, 8.313, 4.17]], "Sb": [[1.002, 12.968, 2.568], [4.246, 8.193, 6.359], [1.091, 2.485, 5.448], [6.329, 2.869, 11.815], [13.615, 3.891, 3.202], [4.404, 10.111, 11.208], [12.467, 7.265, 8.782], [12.92, 6.514, 4.425], [3.752, 1.41, 11.302], [13.0, 10.603, 11.414], [5.789, 5.788, 12.637], [10.617, 8.914, 6.954], [11.61, 5.259, 10.615], [8.812, 6.619, 7.174]], "Se": [[11.851, 5.901, 1.348], [8.392, 0.059, 3.031], [3.712, 9.034, 2.008], [1.455, 9.618, 8.112], [3.385, 12.725, 7.687], [3.515, 4.211, 6.637], [10.905, 12.857, 0.308], [11.143, 3.071, 13.008], [12.19, 1.179, 10.022], [1.21, 10.516, 13.069], [11.922, 10.168, 2.985], [0.96, 12.748, 10.263], [9.705, 11.399, 5.593], [0.899, 9.658, 4.728], [6.493, 10.541, 4.305], [3.27, 13.461, 13.592], [8.075, 8.286, 10.155], [10.031, 11.609, 10.011], [8.411, 5.616, 12.255], [5.323, 5.906, 9.854], [13.461, 12.546, 6.685], [2.315, 6.116, 3.314], [11.876, 8.407, 12.649], [6.172, 11.97, 0.826], [3.403, 12.565, 3.726], [6.376, 5.156, 1.787], [5.756, 6.429, 5.103], [6.906, 11.057, 7.867], [8.101, 0.932, 8.665], [6.181, 8.609, 13.361], [11.433, 0.29, 3.775], [3.637, 3.787, 0.392], [0.618, 6.078, 12.672], [0.439, 2.246, 0.176], [7.574, 3.231, 4.718], [5.899, 0.217, 5.774], [9.065, 7.712, 3.666]]}}, "run_times": ["melt and quench on a learned NEP in LAMMPS, and an anneal on PET-MAD-S 1.6, 6 runs (97 to 103 atoms): 1,247 to 1,454 s each on 4 vCPUs (AMD EPYC).", "r²SCAN+rVV10 relaxation in VASP, 6 runs (97 to 103 atoms): 549 to 1,263 s each on 16 vCPUs (AMD EPYC).", "r²SCAN response to a field in VASP, 3 runs (97 to 103 atoms): 2,876 to 3,905 s each on 16 vCPUs (AMD EPYC).", "r²SCAN+rVV10 force constants in VASP, 3 runs (97 to 103 atoms): 410 to 729 s each on 16 vCPUs (AMD EPYC, Intel Xeon).", "r²SCAN+rVV10 elastic constants in VASP, 6 runs (97 to 103 atoms): 878 to 1,571 s each on 16 vCPUs (AMD EPYC).", "HSE06 levels in VASP, 4 runs (97 to 103 atoms): 171 to 471 s each on 16 vCPUs (AMD EPYC).", "r²SCAN optical spectrum in VASP, 4 runs (97 to 103 atoms): 486 to 744 s each on 16 vCPUs (AMD EPYC).", "r²SCAN response to a field in VASP, with no result: 112 s on 16 vCPUs (AMD EPYC)."]}